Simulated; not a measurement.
{"formula": "BaSr2MgSi2O8", "space_group": "P-3m1", "property": "point defect", "of": {"defect": "La on Ba's site"}, "method": {"name": "r²SCAN supercell at one k-point, searched from several starting structures in PBEsol, corrected for its size, and set against HSE06's band edges", "program": "VASP 6.6.1, with our DFT code for the band edges and the permittivity, and pydefect 0.10.1 for the correction", "known_error": "Twenty donors' levels were 0.15 eV from measured ones on average, but the seven deeper than 0.1 eV were 0.4 off and the worst 1.4; formation energies were 0.5 eV off for Schottky and Frenkel pairs, nearly all in halides, and a like calculation of neutral oxygen vacancies was 0.8 eV off."}, "notes": ["Charges from +1 to −3 were calculated, in a supercell of 84 atoms whose images lie 9.5 Å apart. There, at one mean-value k-point, away from Γ, VASP relaxed 21 defect structures with PBEsol, and then, with r²SCAN, the best at each charge that the defect held. A relaxation stops, often at its first step in the second functional, once it is predicted to gain under 4 meV more in the first or 8 meV in the second, and that gain is counted. One that runs out of steps may have up to 50 meV left. The size correction (after Kumagai and Oba) uses a static permittivity of 9.8 to 18.4 by axis.", "This La has its usual valence at a charge of +1, so at −3 the last electrons may be trapped on the host's atoms beside it. Only the nearest neighbours are listed, so longer bonds may be left out.", "The remaining notes are on the crystal's structure and ground state.", "The gap in r²SCAN is typically 20 to 30% too narrow, by our tests."], "caution": "Some of these results are doubtful; see the notes after them.", "values": {"stable_charges": null, "transition_levels": null}, "structure": {"cell": {"a": 5.495, "c": 7.02}, "sites": [["Ba", "1a", 0, 0, 0], ["Sr", "2d", "1/3", "2/3", 0.3381], ["Mg", "1b", 0, 0, 0.5], ["Si", "2d", "1/3", "2/3", 0.7706], ["O", "2d", "1/3", "2/3", 0.9988], ["O", "6i", 0.1751, 0.8249, 0.6771]], "relaxed_in": "r²SCAN", "starting_structure": "a calculated one from the Materials Project"}, "ground_state": {"method": "r²SCAN", "program": "our DFT code", "energy_above_hull_meV_per_atom": 0, "magnetic_order": "none"}, "notes_on_the_results": {"notes": ["The band edges are HSE06's, by our DFT code, 6.7 eV apart. Aligned by the mean electrostatic potential, HSE06's valence-band top lies 0.80 eV below r²SCAN's, and its conduction-band bottom 0.13 eV above r²SCAN's, whose gap is 5.74 eV with the supercell's settings. Unless it is said below, a deep level stays put while those edges move, so its depth changes by that edge's shift.", "The defect's levels aren't settled, since at a charge of −1 a run didn't finish or didn't settle.", "The study goes on without counting those runs of the defect, so none of the numbers below is settled. As the Fermi level rises through the gap, the defect's charge goes from +1 to 0, then −3. (+1/0) lies 4.17 eV above the valence-band top and 2.49 eV below the conduction-band bottom: its electron traps itself on a single La (one with 9 O neighbours). That comes from the closed shell's own orbital, counted from the band edge, which avoids the self-interaction that spreads such a carrier. This level moves with that edge, so HSE06's shift is no part of its depth. (0/−3) isn't settled: it comes out 6.56 eV above the valence-band top and 0.11 eV below the conduction-band bottom, but would move towards the trapped electron's level by as much as that one is too deep, divided by its change of charge. The crossing (+1/−3) doesn't depend on that, and lies 5.96 eV above the valence-band top. A missing state could only deepen the donor level.", "At a charge of +1, it has 9 O at 2.57 to 2.74 Å, where Ba had 12 O at 2.81 to 3.17 Å (of which 3 O are now 3.66 to 3.85 Å away), and lies 0.4 Å off the site. At a charge of −3, it has 8 O at 2.54 to 3.06 Å, where Ba had 12 O at 2.81 to 3.17 Å (of which 4 O are now 3.17 to 4.39 Å away), and 2 O atoms have moved 1.2 to 1.3 Å away from the defect's site. At a charge of 0 the defect has the trapped electron. 100% of its orbital is on one La. The La's 9 bonds to O, of 2.57 to 2.74 Å, lengthen by between 0.06 and 0.62 Å. The La moves 0.38 Å relative to those neighbours.", "Formation energy, not settled: −0.59 eV with the Fermi level in mid-gap (−3.92 eV at the valence-band top and −0.06 eV at the conduction-band bottom), under the conditions of growth that favour the defect most, with chemical potentials, counted from the elements at 0 K, of −1.97 eV for La and −1.58 eV for Ba, in equilibrium with solid MgO from the Materials Project, solid LaSi₂ from the Materials Project, solid Sr₂SiO₄ from the Materials Project, solid SrLa₄Si₃O₁₃ from the Materials Project and solid Sr₃MgSi₂O₈ from the Materials Project. Where the energy is below zero, the defect would form until it had moved the Fermi level.", "At a charge of 0 the defect can capture a hole from the valence-band top, which frees 4.17 eV. Its luminescence isn't settled, since its levels aren't, so these numbers are only for information. The atoms then move, by 7.0 amu^½ Å in mass-weighted distance, and give 1.19 eV to phonons, so the emission peaks at 2.98 eV. Of that relaxation, 0.48 eV is the correction for the cell's size, mostly for the ions' polarisation beyond it. The motion and its forces are only those within the cell. By the forces that set off that motion, the phonons' mean energy is 54 meV, and so the Huang–Rhys factor is 22. That makes the band 0.60 eV wide at half its height in the cold, and 0.68 eV at 300 K. The two states' parabolas cross 1.9 eV up, which is the classical barrier to capture without light. Any error in HSE06's gap passes into these energies.", "At a charge of −1 at least one starting structure didn't settle, or rearranged the whole cell, and is left out. Where La has a partly filled d or f shell, its levels are less sure, since r²SCAN misplaces such a shell."]}, "run_times": {"this_property": ["Our DFT code, r²SCAN single point (14 atoms, 72 k-points): 6 s on 4 vCPUs (AMD EPYC).", "Our DFT code, HSE06 single point (14 atoms, 36 k-points): 16 s on 16 vCPUs (AMD EPYC).", "Our DFT code, r²SCAN single point with band energies (14 atoms, 108 k-points, bands at 4 k-points): 10 s on 4 vCPUs (AMD EPYC).", "Our DFT code, r²SCAN DFPT Γ-point phonons, permittivity and Born charges with their ground state (14 atoms, 72 k-points, further k-points of its own for the field's response): 21 s on 16 vCPUs (AMD EPYC).", "pydefect, finite-size charge corrections, 30 runs: 2 to 3 s each on 4 vCPUs, summing to 77 s.", "Its runs, timed or not, include those on the perfect crystal, and any on an element, but not those behind its hull of competing phases."]}}